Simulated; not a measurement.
{"formula": "CuInHfSe2S", "space_group": "Cmcm", "property": "band gap", "method": {"name": "HSE06, without phonons or spin–orbit coupling, but for the values that name the coupling", "program": "dft", "known_error": "In our tests on nine compounds of Cu with an early transition metal, HSE06 was usually too wide, by 0.3 eV on average, and in two such oxides of Ag it was within 0.25."}, "notes": ["The change that spin–orbit coupling makes to the gap is from HSE06 made self-consistent with it."], "structure": {"cell": {"a": 3.787, "b": 14.353, "c": 9.839}, "sites": [["Cu", "4c", 0, 0.4644, 0.25], ["In", "4c", 0, 0.7316, 0.25], ["Hf", "4a", 0, 0, 0], ["Se", "8f", 0, 0.3706, 0.0474], ["S", "4c", 0, 0.0574, 0.25]], "relaxed_in": "r²SCAN", "starting_structure": "a calculated one from the Open Quantum Materials Database"}, "values": {"band_gap_eV": 1.16, "gap_type": "direct", "valence_top_at": "Γ", "conduction_bottom_at": "Γ", "least_direct_gap_eV": 1.16, "band_gap_with_spin_orbit_eV": 1.15, "least_direct_gap_with_spin_orbit_eV": 1.15}, "ground_state": {"method": "r²SCAN", "program": "dft", "energy_above_hull_meV_per_atom": 71, "band_gap_eV": 0.73, "band_gap_with_spin_orbit_eV": 0.72, "magnetic_order": "none"}, "run_times": {"this_property": ["HSE06 single point with band energies (12 atoms, 81 k-points, bands at 7 k-points): 36 s on 16 vCPUs (AMD EPYC).", "HSE06 single point, 2 runs (12 atoms): 10 s (20 k-points) and 31 s (81 k-points) on 16 vCPUs (AMD EPYC).", "HSE06+SOC single point (12 atoms, 20 k-points): 81 s on 16 vCPUs (AMD EPYC).", "Together these used 42 vCPU-minutes."]}}